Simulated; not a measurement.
{"formula": "NH6AsO4", "space_group": "I-42d", "property": "the elastic constants, and the bulk, shear and Young's moduli", "method": {"name": "small strains, starting from the crystal as relaxed in LAK", "program": "VASP 6.6.1", "run_in": "LAK", "as_run": ["VASP strained the relaxed crystal, in LAK."], "in_general": "The cell is strained slightly along each independent direction, its atoms are relaxed, and the elastic constants are read from the stresses, in the ground state's own method and magnetic order. The moduli are Hill's means for a dense polycrystal at 0 K. They say how a perfect crystal gives at first, and nothing of when it yields or breaks. Our DFT code, VASP or ABINIT gives the forces and stresses, and our own scripts fit the constants to them. Outside our DFT code they also relax the atoms, and they correct VASP's stress for its cutoff.", "caveats": ["In the real crystal, the H of each of the shortest hydrogen bonds lies in one of two places at random. Here it lies midway between them."]}, "notes": ["VASP strained the relaxed crystal, in LAK."], "caution": "Some of these results are doubtful; see the notes after them.", "values": {"bulk_modulus_in_GPa": null, "shear_modulus_in_GPa": null, "Young's_modulus_in_GPa": null}, "structure": {"cell": {"a": 7.623, "c": 7.614}, "sites": [["N", "4a", 0, 0, 0], ["H", "8d", 0.345, 0.25, 0.125], ["H", "16e", 0.019, 0.6099, 0.3263], ["As", "4b", 0, 0, 0.5], ["O", "16e", 0.0921, 0.6593, 0.8757]], "relaxed_in": "LAK", "starting_structure": "a calculated one from the Materials Project"}, "notes_on_the_results": {"notes": ["Stiffness: a strain of about 1% moves atoms by up to 0.28 Å, and that cell ends about 12 meV per atom below the relaxed crystal. So the crystal is unstable, or only a small barrier keeps it from a lower structure, and there are no reliable elastic constants. Atoms of the site H1 move furthest, one of them roughly along b, under the strain ε₃ = +1%, ε₆ = −1.5% (x along a and y in the plane of a and b).", "A linear fit to the stresses all the same gives, in GPa, C₁₁ = 93.9, C₁₂ = 24.1, C₁₃ = 24.3, C₃₃ = 32.7, C₄₄ = 6.6, C₆₆ = −11.7 (atoms relaxed under strains of about 1%, x along a and y in the plane of a and b). By those the crystal would be mechanically unstable. These numbers may be far off, and don't count as results.", "That fit includes the lower structure's stress, so its numbers aren't this crystal's."]}, "run_times": {"this_calculation": ["The learned potential PET-OMat, finite-difference Hessian to precondition DFT's relaxation, 4 runs (24 atoms): 11 to 15 s each on 4 vCPUs (Intel Xeon), summing to 51 s.", "VASP, LAK relaxation in a fixed cell for the elastic constants, unconverged (24 atoms, 5×5×5 k-mesh, 26 steps): 67 min on 16 vCPUs (AMD EPYC).", "VASP, LAK single point for the elastic constants (24 atoms, 5×5×5 k-mesh): 3.3 min on 16 vCPUs (AMD EPYC).", "VASP, LAK relaxation in a fixed cell for the elastic constants, 3 runs (24 atoms, 5×5×5 k-mesh): from 26 min to 33 min (both of those: 15 steps) on 16 vCPUs (AMD EPYC), summing to 92 min.", "Together these used 43 vCPU-hours."]}}